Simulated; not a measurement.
{"formula": "BaPdZn", "space_group": "P-6m2", "property": "electric field gradients and quadrupole couplings", "method": {"name": "r²SCAN", "program": "our DFT code", "known_error": "In our tests on 74 crystals, 83 quadrupole couplings of various elements lay typically 10% from the measured ones, and within 25% four times in five, though small ones can be far off."}, "notes": ["The gradients are for atoms at rest. Vzz is the tensor's principal value of largest size. A coupling is the size of eQVzz/h, for the isotope's tabulated quadrupole moment Q (Stone, IAEA, INDC(NDS)-0833, 2021).", "The gradient at Pd is what is left of large parts that cancel. In our repeats of gradients over 0.3 × 10²¹ V/m² that passed our other checks, our DFT code's and VASP's sizes differed by over a quarter at 3 of 36 sites of Pd and 12 of 55 of Pt."], "caution": "Some of these results are doubtful; see the notes after them.", "values": {"sites": {"Ba": {"Vzz_1e21_V_per_m2": -7.44, "asymmetry": 0.0, "isotope": "137Ba", "quadrupole_coupling_size_MHz": 42.5, "highest_NQR_line_MHz": 21.2}, "Pd": {"Vzz_1e21_V_per_m2": 6.18, "asymmetry": 0.0, "isotope": "105Pd", "quadrupole_coupling_size_MHz": 98.6, "highest_NQR_line_MHz": 29.6}, "Zn": {"Vzz_1e21_V_per_m2": 7.27, "asymmetry": 0.0, "Vzz_axis": "along c", "isotope": "67Zn", "quadrupole_coupling_size_MHz": 21.4, "highest_NQR_line_MHz": 6.43}}}, "structure": {"cell": {"a": 4.46, "c": 4.635}, "sites": [["Ba", "1a", 0, 0, 0], ["Pd", "1d", "1/3", "2/3", 0.5], ["Zn", "1f", "2/3", "1/3", 0.5]], "relaxed_in": "r²SCAN", "starting_structure": "a calculated one from the Alexandria database"}, "ground_state": {"method": "r²SCAN", "program": "our DFT code", "energy_above_hull_meV_per_atom": 7, "magnetic_order": "none"}, "notes_on_the_results": {"notes": ["At Ba and Pd, a coarser mesh of k-points may change the gradient by up to a quarter, or by 0.04 × 10²¹ V/m² where it is small.", "The remaining notes are on the crystal's structure and ground state.", "The crystal lies 7 meV per atom above another structure of this formula, one from OQMD in space group P6_3/mmc."]}, "run_times": {"this_property": ["Our DFT code, r²SCAN single point with electric field gradients (3 atoms, 15,000 k-points): 16 s on 16 vCPUs (AMD EPYC).", "Our DFT code, r²SCAN single point with electric field gradients (3 atoms, 18×18×18 k-mesh): 30 s on 4 vCPUs (AMD EPYC).", "Together these used 6.3 vCPU-minutes."]}}